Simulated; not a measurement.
{"material": "Pnma YAlO₃(110) on P6₃/mmc Co(10-11)", "what": "A dielectric film's permittivity, and the inverse capacitance of its ideal interface, calculated in r²SCAN+rVV10", "check_against_measurements": "The interface capacitance from this method failed its check against measurements, so it is only an ideal, abrupt interface's and shouldn't be taken for a real device's. On six measured capacitors it did worse than guessing, being about 60 m²/F too low for two of amorphous Al₂O₃, for which sapphire stood in, and from 7 too low to 9 too high for the others. The permittivities were far better than guessing, but also missed the bars that were set beforehand: the static one through a few crystals with soft modes, and the electronic one narrowly.", "cell": {"method": "Both lattices are from r²SCAN+rVV10 in VASP, and the electrode is strained to fit the film. This is the pair's smallest fit, whose faces needn't be those that would grow. The learned potential PET-MAD, with D3's dispersion, relaxed 32 placings and chose the endings and how the two lie. The potential has no spin, so it held the electrode rigid, with stand-ins for any Fe or Co. r²SCAN+rVV10 in our DFT code then relaxed the stack to 0.01 eV/Å, within any symmetry that it nearly had, and with the electrode's last 3 Å held where that potential left it. In DFT the electrode started as a ferromagnet. It wasn't searched for unstable modes, and nothing tests whether the two would react.", "film": {"bulk_lattice_lengths_A": [5.308, 7.359, 5.168], "atoms": 110, "thickness_between_outer_atoms_A": 23.9, "plane_at_the_interface_before_relaxing": "3 O and 1 Y"}, "electrode": {"bulk_lattice_lengths_A": [2.466, 2.466, 4.003], "atoms": 48, "thickness_between_outer_atoms_A": 9.7, "plane_at_the_interface_before_relaxing": "8 Co", "strain_in_the_plane": "+4.8% and −0.0%"}, "shortest_distance_across": "1.90 Å, from the electrode's Co to the film's O"}, "definitions": "The permittivity is along the film's normal. For a film of thickness t, 1/C per area is t/(ε ε₀) plus this one interface's inverse capacitance, and a capacitor's other interface adds its own. t counts from where the film would begin if all its atoms had the density of its middle, and each Å by which that plane is moved into the film adds 11.29/ε m²/F. A negative value only means that the film acts thinner than t. The added oxide thickness is the same quantity in Å of SiO₂. The electrode's imperfect screening is included. A small part of that, the Fermi level's rise within its bands, was worked out from its levels outside the program. Here t counts from 1.32 Å above the electrode's highest atom. Our DFT code's own output counts t from the input's dielectric_boundary, midway between the two sides, and lacks that small part, so it prints another value.", "with_relaxed_ions": {"method": "r²SCAN+rVV10, on 5×3 k-points with 0.15 eV of Gaussian smearing. A charged sheet over the film draws in 3×10¹² electrons per cm², and the values come from a straight line through the potential's change in the film. The ions relax in its field, at 0 K, with the film free along its normal and in shear but clamped in its plane. Constant forces cancel those that the first relaxation left.", "program": "Our DFT code (PAW, 500 eV)", "known_error": "The permittivity was a median of 4% from measurements at room temperature, on 39 crystals, but four of the five measured above 30 came out 18 to 110% too high. The inverse capacitance failed its check, and in trials on about 40 stacks a thicker film, a tighter relaxation or an electrode's finer k-mesh moved it by up to 0.8 m²/F, but for one that then fell into another structure.", "warnings": ["Some of these results are doubtful; see the notes after them."], "moment_of_the_cell_bohr_magnetons": 88.2, "errors_from_the_lines_bend_and_any_leak_alone": {"permittivity": 0.3, "inverse_capacitance_m2_per_F": 0.2}, "static_permittivity": 16.1, "inverse_interface_capacitance_m2_per_F": -0.4, "added_oxide_thickness_A": -0.1, "notes_on_the_results": {"warnings": ["The gate stack's results may be inaccurate because the permittivity varies by 2.1% near the middle of the film. Use a thicker film of one material."]}}, "with_frozen_ions": {"method": "r²SCAN+rVV10, on 5×3 k-points with 0.15 eV of Gaussian smearing. A charged sheet over the film draws in 3×10¹² electrons per cm², and the values come from a straight line through the potential's change in the film. The ions are frozen.", "program": "Our DFT code (PAW, 500 eV)", "known_error": "The permittivity was 5% too high on average, against 36 measured crystals. This inverse capacitance wasn't compared with measurements. A k-mesh twice as fine moved it by up to 0.3 m²/F on ten electrodes. VASP repeated it within 0.5 on five of the six stacks that had a value in both codes.", "moment_of_the_cell_bohr_magnetons": 88.2, "errors_from_the_lines_bend_and_any_leak_alone": {"permittivity": 0.01, "inverse_capacitance_m2_per_F": 0.1}, "electronic_permittivity": 3.87, "inverse_interface_capacitance_m2_per_F": 0.5, "added_oxide_thickness_A": 0.2}, "bulk_crystal": {"method": "The dielectric response of the film's bulk crystal in r²SCAN+rVV10, along the film's normal, at 0 K and in a fixed cell", "program": "our DFT code", "known_error": "Against measurements, the electronic value was 5% too high on average (41 crystals). The static one was a median of 5% off (43), but up to 60% too high where a mode is soft, and over three times too high in rutile.", "pressure_at_this_lattice_GPa": 0.2, "static_permittivity": 16.0, "electronic_permittivity": 3.86}, "structure": {"about": "As relaxed above. The first 110 atoms are the film's.", "cell_in_the_plane_A": [[5.168, 0.0], [0.0, 9.073]], "symbols": "O O Y O Al Al O Y O O O O Y O Al Al O Y O O O O Y O Al Al O Y O O O O Y O Al Al O Y O O O O Y O Al Al O Y O O O O Y O Al Al O Y O O O O Y O Al Al O Y O O O O Y O Al Al O Y O O O O Y O Al Al O Y O O O O Y O Al Al O Y O O O O Y O Al Al O Y O O Co Co Co Co Co Co Co Co Co Co Co Co Co Co Co Co Co Co Co Co Co Co Co Co Co Co Co Co Co Co Co Co Co Co Co Co Co Co Co Co Co Co Co Co Co Co Co Co", "positions_A": "2.05 0.84 40.69; 4.21 2.64 40.49; -0.05 0.67 40.51; 4.10 7.71 40.48; -0.05 6.84 39.40; 2.69 2.09 39.61; 1.28 5.73 39.16; -0.09 3.82 38.83; 0.51 8.34 38.62; 3.64 0.99 38.51; 1.02 1.89 38.54; 2.86 3.62 38.52; 2.68 8.09 38.61; 3.96 6.07 38.28; 2.42 5.20 37.60; -0.02 0.66 37.47; 0.94 4.32 36.82; 2.43 2.34 36.63; 2.03 6.79 36.67; 4.05 8.52 36.46; 1.44 0.34 36.37; 4.64 2.09 36.33; 5.00 6.50 36.19; 3.53 4.55 36.09; 5.06 3.64 35.36; 2.49 8.18 35.44; 1.42 2.75 34.65; -0.03 0.74 34.50; 0.32 5.18 34.37; 3.54 6.98 34.32; 0.97 7.76 34.32; 2.93 0.52 34.20; 2.54 4.95 34.06; 4.00 3.00 33.91; 2.49 2.08 33.21; -0.10 6.61 33.22; 0.98 1.17 32.51; 2.43 8.26 32.39; 2.06 3.63 32.21; 4.00 5.45 32.14; 1.42 6.23 32.14; 4.65 8.05 32.07; 5.01 3.41 31.91; 3.57 1.43 31.77; -0.09 0.53 31.07; 2.49 5.06 31.06; 1.43 8.69 30.37; -0.03 6.72 30.21; 0.34 2.08 30.08; 3.56 3.89 29.99; 0.97 4.69 29.98; 2.92 6.49 29.89; 2.56 1.86 29.77; 4.01 8.95 29.62; 2.49 8.05 28.92; -0.09 3.51 28.91; 0.97 7.14 28.21; 2.43 5.17 28.05; 2.06 0.53 27.93; 4.01 2.34 27.84; 1.43 3.13 27.83; 4.64 4.94 27.74; 5.02 0.30 27.61; 3.56 7.40 27.46; -0.09 6.50 26.76; 2.49 1.96 26.76; 1.42 5.59 26.05; -0.03 3.61 25.90; 0.34 8.05 25.77; 3.56 0.79 25.69; 0.98 1.57 25.68; 2.93 3.39 25.60; 2.55 7.83 25.45; 4.00 5.85 25.31; 2.49 4.94 24.61; -0.09 0.41 24.60; 0.99 4.03 23.90; 2.44 2.05 23.75; 2.06 6.50 23.61; 4.00 8.32 23.53; 1.42 9.10 23.52; 4.66 1.84 23.44; 5.01 6.29 23.31; 3.58 4.29 23.17; -0.07 3.40 22.45; 2.48 7.93 22.44; 1.45 2.49 21.74; -0.03 0.55 21.59; 0.36 4.97 21.50; 3.55 6.75 21.39; 0.94 7.59 21.34; 2.91 9.37 21.29; 2.57 4.70 21.19; 4.05 2.74 21.00; 2.54 1.83 20.25; 5.05 6.35 20.32; 0.99 0.96 19.51; 2.39 8.09 19.44; 2.10 3.37 19.34; 4.00 5.10 19.26; 1.46 6.03 19.26; 4.53 7.72 19.08; 5.02 3.05 18.92; 3.67 1.15 18.88; 5.03 9.25 18.17; 2.38 4.80 18.27; 1.28 8.29 17.52; 5.12 6.32 17.34; 0.83 4.34 17.37; 3.15 5.44 16.80; 3.27 6.74 6.00; 3.27 4.31 6.31; 4.56 5.74 7.83; 4.56 3.30 8.14; 3.27 4.75 9.66; 3.27 2.29 10.04; 4.58 3.77 11.50; 3.27 5.77 11.90; 3.30 2.80 13.36; 4.57 4.81 13.78; 3.19 6.47 14.96; 3.27 3.90 15.59; 4.56 2.21 6.00; 4.56 8.84 6.31; 0.69 1.20 7.83; 0.69 7.84 8.14; 4.57 0.27 9.58; 4.57 6.78 10.04; 0.69 8.38 11.32; 4.58 1.26 11.91; 4.51 7.48 13.05; 0.73 0.29 13.83; 4.61 1.79 15.43; 4.34 8.52 15.47; 0.69 6.74 6.00; 0.69 4.31 6.31; 1.98 5.74 7.83; 1.98 3.30 8.14; 0.69 4.76 9.66; 0.68 2.29 10.03; 1.98 3.76 11.50; 0.69 5.80 11.91; 0.66 2.74 13.36; 1.95 4.79 13.74; 0.63 6.62 14.68; 0.79 3.74 15.57; 1.98 2.21 6.00; 1.98 8.84 6.31; 3.27 1.20 7.83; 3.27 7.84 8.14; 1.97 0.28 9.59; 1.97 6.79 10.04; 3.26 8.38 11.27; 1.97 1.29 11.90; 2.02 7.47 13.09; 3.27 0.39 13.69; 2.12 1.81 15.18; 1.95 8.47 15.75"}, "run_times": ["structure search with the learned potential PET-MAD and D3 (158 atoms): 539 s on 16 vCPUs (AMD EPYC).", "r²SCAN+rVV10 relaxation of the stack in our DFT code (158 atoms): 3,062 s on 32 vCPUs (AMD EPYC).", "r²SCAN+rVV10 gating of the stack with frozen ions in our DFT code (158 atoms): 3,153 s on 32 vCPUs (AMD EPYC).", "r²SCAN+rVV10 gating of the stack with relaxed ions in our DFT code (158 atoms): 7,009 s on 60 vCPUs (Intel Xeon).", "r²SCAN+rVV10 dielectric response of the bulk crystal in our DFT code (20 atoms): 76 s on 16 vCPUs (AMD EPYC)."]}